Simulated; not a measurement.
{"material": "Nb₃In on SiGe(001)", "family": "metallic compounds on silicon and germanium", "design": {"semiconductor": "SiGe", "face": "(001)", "contact": "Nb3In"}, "name": "Nb₃In on SiGe(001)", "semiconductor": "SiGe", "semiconductor_face": "(001)", "contact": "Nb3In", "contact_structure": "relaxed from COD 1538629", "contact_space_group": "Pm-3n", "spin": "none, so any magnetic order is left out", "terminating_element": null, "segregated_element": null, "method": "Periodic cells of alternating semiconductor and contact, each with two interfaces and its own orientation of the contact, which takes the strain. The learned potential PET-MAD chose each cell's endings and arrangement. Our DFT code then relaxed all but the semiconductor's middle in r²SCAN (PAW, 480 eV). A barrier joins r²SCAN's Fermi level to the bulk's HSE06 band edges through the electrostatic potential in that middle, with spin–orbit coupling in the valence edge. It and the interface energy are means of the cell's two interfaces. The interface energy is against the bulk semiconductor and the strained contact, whose strain energy is the learned potential's, at the chemical potentials given, which are in the middle of any range that is left free, and against the pure element for any added atoms. That with no reservoir has each cell at the potentials that favour it least, of those that the two crystals allow. A relaxation has settled once its forces are under 0.12 eV/Å and the next step promises under 0.03 eV, or once they are under 0.35 eV/Å and two steps have gained under 0.03 eV.", "check_against_measurements": {"summary": "This method failed its comparison with measurements on such contacts. Against published barriers of 12 compound contacts on Si and Ge, half of them sputtered nitrides and most with one reading, it was 0.30 eV off (root mean square). The difference between two contacts was 0.36 eV off, which is worse than the 0.26 eV of predicting none, and had the right sign in only 7 of 18 pairs that differ by 0.2 eV or more. Three of the nitrides, including the worst miss, had an amorphous layer at the interface, which the calculation lacks, but it fails without them too. SiGe and interface energies are unchecked. So these values are this method's, and aren't known to be a real contact's.", "properties": {}}, "notes": ["every interface is clean and at 0 K; the search lets the outer 3 to 4 Å of each crystal mix, which for a reactive metal can take up most or all of the contact, as that may be only 11 Å thick", "the search is short and can miss the lowest arrangement, and the barriers have no image lowering or band bending", "the k-mesh is shifted to leave out the zone's centre, so states at a band's very edge aren't sampled; a negative barrier means that the Fermi level lies in the band, and its size is rough", "VASP supplied the band edges' small steps from the k-mesh to the true extrema, and the spin–orbit shift", "SiGe is an ordered crystal, which stands for the alloy with equal parts"], "caution": "Some of these results are doubtful; see the notes after them.", "electron_barrier_eV": 0.48, "hole_barrier_eV": 0.55, "hse06_band_gap_eV": 1.03, "interface_energy_J_per_m2": 0.32, "interface_energy_with_no_reservoir_J_per_m2": 0.34, "values_are": "means over the cells", "cells_without_a_result": 0, "barrier_standard_error_eV": 0.2, "barrier_standard_error_is": "from the difference between a cell's two interfaces", "chemical_potentials_against_the_elements_eV": {"Si": 0.01, "Ge": 0.01, "Nb": -0.03, "In": -0.12}, "cells": [{"contact_face": "(210)", "contact_strains_percent": [4.5, -6.6], "area_angstrom2": 61.5, "formula": "Ge32In10Nb35Si35", "electron_barrier_eV": 0.63, "hole_barrier_eV": 0.4, "interface_energy_J_per_m2": 0.15, "rough_electron_barriers_at_the_semiconductors_upper_and_lower_faces_from_the_field_in_its_middle_eV": [0.99, 0.27], "depth_of_the_deepest_atom_whose_bonding_differs_from_the_bulks_angstrom": 4.1, "k_mesh": [6, 2, 1], "largest_force_eV_per_angstrom": 0.029, "relaxation_settled": true, "thickest_mixed_layer_angstrom": 2.2, "contact_atoms": 45, "contact_atoms_over_3.6_angstrom_from_the_semiconductors": 20, "structure_from_the_learned_potential": {"lattice_angstrom": [[3.921, 3.921, 0.0], [-7.841, 7.841, 0.0], [-2.608, 0.852, 35.865]], "species": ["Nb", "Nb", "In", "Nb", "Nb", "Nb", "Nb", "In", "Nb", "Si", "Nb", "Nb", "Nb", "Nb", "Si", "Si", "Ge", "Si", "Nb", "Ge", "Ge", "Ge", "Si", "Si", "Si", "Si", "Ge", "Ge", "Ge", "Ge", "Si", "Si", "Si", "Si", "Ge", "Ge", "Ge", "Ge", "Si", "Si", "Si", "Si", "Ge", "Ge", "Ge", "Ge", "Si", "Si", "Si", "Si", "Ge", "Ge", "Ge", "Ge", "Si", "Si", "Si", "Si", "Ge", "Ge", "Ge", "Ge", "Si", "Si", "Si", "Si", "Ge", "Ge", "Ge", "Ge", "Si", "Si", "Si", "Si", "Ge", "Ge", "Ge", "Ge", "Nb", "Nb", "Nb", "Nb", "Si", "In", "Si", "Si", "Nb", "In", "Nb", "Nb", "Nb", "Nb", "Nb", "In", "Nb", "In", "Nb", "Nb", "Nb", "Nb", "In", "Nb", "Nb", "In", "Nb", "Nb", "Nb", "Nb", "In", "Nb", "Nb", "In"], "cartesian_positions_angstrom": [[0.064, 4.183, -15.837], [-7.036, 7.3, -15.201], [-1.148, 1.488, -15.148], [-4.213, 6.294, -15.114], [-2.194, 8.294, -14.985], [0.594, 7.281, -15.031], [1.55, 2.627, -14.607], [-1.66, 5.574, -14.064], [-4.561, 8.884, -13.242], [-5.917, 6.378, -13.099], [0.972, 5.16, -12.907], [-0.976, 3.149, -12.681], [-0.536, 8.072, -12.641], [-0.061, 0.248, -12.6], [-3.418, 6.778, -12.385], [1.58, 2.764, -12.052], [-1.034, 5.58, -11.195], [-2.856, 2.968, -10.91], [-5.674, 7.761, -10.818], [-3.984, 9.92, -10.678], [-0.05, 1.738, -10.397], [-4.038, 5.456, -10.299], [1.977, 2.021, -9.093], [-2.12, 9.776, -9.04], [-2.046, 5.79, -9.035], [-1.939, 2.052, -8.972], [-1.981, 7.792, -7.685], [-5.863, 7.868, -7.658], [1.913, 3.953, -7.655], [-1.906, 3.935, -7.544], [3.908, 3.93, -6.281], [0.024, 3.923, -6.193], [-3.93, 3.922, -6.257], [-3.918, 7.833, -6.252], [0.0, 1.96, -4.852], [0.0, 5.881, -4.852], [-3.921, 5.881, -4.852], [-3.921, 9.802, -4.852], [-1.96, 9.802, -3.465], [1.96, 1.96, -3.465], [-1.96, 1.96, -3.465], [-1.96, 5.881, -3.465], [-5.881, 7.841, -2.079], [1.96, 3.921, -2.079], [-1.96, 3.921, -2.079], [-1.96, 7.841, -2.079], [-3.921, 3.921, -0.693], [-3.921, 7.841, -0.693], [3.921, 3.921, -0.693], [0.0, 3.921, -0.693], [-3.921, 5.881, 0.693], [-3.921, 9.802, 0.693], [0.0, 1.96, 0.693], [0.0, 5.881, 0.693], [-1.96, 1.96, 2.079], [-1.96, 5.881, 2.079], [-5.881, 5.881, 2.079], [1.96, 1.96, 2.079], [-1.96, 3.921, 3.465], [-1.96, 7.841, 3.465], [-5.881, 7.841, 3.465], [1.96, 3.921, 3.465], [3.921, 3.921, 4.852], [0.0, 3.921, 4.852], [0.0, 7.841, 4.852], [-3.921, 7.841, 4.852], [-0.066, 1.918, 6.217], [-0.002, 5.914, 6.277], [-3.87, 5.844, 6.27], [-3.862, 9.846, 6.218], [-5.893, 9.785, 7.47], [-5.842, 5.887, 7.699], [1.944, 5.923, 7.724], [-1.921, 5.759, 7.802], [-2.983, 7.819, 8.709], [1.378, 3.787, 8.808], [-5.54, 8.013, 9.007], [0.045, 7.717, 9.264], [-1.272, 3.829, 9.433], [-5.485, 5.71, 10.439], [-1.751, 6.284, 10.719], [1.309, 5.609, 10.744], [0.064, 2.016, 10.84], [-4.694, 10.953, 10.816], [-3.516, 8.143, 11.162], [-3.539, 4.179, 11.675], [-6.031, 8.295, 11.725], [-0.893, 3.949, 12.323], [-4.361, 6.509, 12.911], [-3.557, 9.814, 13.245], [-0.618, 1.04, 13.306], [0.67, 6.045, 13.443], [1.533, 2.919, 13.41], [-1.69, 7.689, 13.524], [-2.803, 4.994, 14.222], [-5.914, 8.167, 14.64], [-1.03, 3.506, 15.238], [-4.218, 10.409, 15.799], [-5.303, 5.58, 15.873], [-3.339, 7.593, 15.909], [1.698, 4.681, 15.829], [-0.386, 6.645, 15.94], [0.472, 1.971, 16.509], [-2.683, 5.028, 17.109], [-5.824, 8.091, 17.623], [-1.057, 7.331, 18.278], [-2.048, 2.46, 18.286], [-0.055, 4.478, 18.286], [-3.123, 9.296, 18.344], [2.8, 3.549, 18.292], [-4.317, 6.583, 18.908], [0.544, 1.886, 19.514]]}, "structure_relaxed_in_r2scan": {"lattice_angstrom": [[3.921, 3.921, 0.0], [-7.841, 7.841, 0.0], [-2.566, 0.906, 35.835]], "species": ["Nb", "Nb", "In", "Nb", "Nb", "Nb", "Nb", "In", "Nb", "Si", "Nb", "Nb", "Nb", "Nb", "Si", "Si", "Ge", "Si", "Nb", "Ge", "Ge", "Ge", "Si", "Si", "Si", "Si", "Ge", "Ge", "Ge", "Ge", "Si", "Si", "Si", "Si", "Ge", "Ge", "Ge", "Ge", "Si", "Si", "Si", "Si", "Ge", "Ge", "Ge", "Ge", "Si", "Si", "Si", "Si", "Ge", "Ge", "Ge", "Ge", "Si", "Si", "Si", "Si", "Ge", "Ge", "Ge", "Ge", "Si", "Si", "Si", "Si", "Ge", "Ge", "Ge", "Ge", "Si", "Si", "Si", "Si", "Ge", "Ge", "Ge", "Ge", "Nb", "Nb", "Nb", "Nb", "Si", "In", "Si", "Si", "Nb", "In", "Nb", "Nb", "Nb", "Nb", "Nb", "In", "Nb", "In", "Nb", "Nb", "Nb", "Nb", "In", "Nb", "Nb", "In", "Nb", "Nb", "Nb", "Nb", "In", "Nb", "Nb", "In"], "cartesian_positions_angstrom": [[0.001, 4.046, -15.756], [-7.056, 7.206, -15.141], [-1.2, 1.351, -15.114], [-4.193, 6.189, -14.986], [-2.181, 8.213, -14.954], [0.598, 7.195, -14.974], [1.527, 2.495, -14.588], [-1.642, 5.492, -13.985], [-4.619, 8.788, -13.182], [-5.941, 6.261, -13.021], [1.002, 5.044, -12.802], [-0.965, 3.043, -12.678], [-0.502, 7.993, -12.567], [-0.057, 0.129, -12.548], [-3.374, 6.731, -12.33], [1.552, 2.597, -12.05], [-0.963, 5.49, -11.11], [-2.808, 2.934, -10.879], [-5.632, 7.693, -10.775], [-3.979, 9.873, -10.69], [-0.049, 1.633, -10.358], [-4.023, 5.45, -10.271], [1.981, 2.037, -9.107], [-2.135, 9.726, -9.006], [-2.045, 5.775, -8.996], [-1.92, 2.052, -8.928], [-1.969, 7.765, -7.657], [-5.875, 7.855, -7.679], [1.907, 3.945, -7.641], [-1.906, 3.93, -7.503], [3.908, 3.937, -6.28], [0.026, 3.921, -6.174], [-3.928, 3.921, -6.235], [-3.927, 7.826, -6.252], [0.0, 1.96, -4.852], [0.0, 5.881, -4.852], [-3.921, 5.881, -4.852], [-3.921, 9.802, -4.852], [-1.96, 9.802, -3.465], [1.96, 1.96, -3.465], [-1.96, 1.96, -3.465], [-1.96, 5.881, -3.465], [-5.881, 7.841, -2.079], [1.96, 3.921, -2.079], [-1.96, 3.921, -2.079], [-1.96, 7.841, -2.079], [-3.921, 3.921, -0.693], [-3.921, 7.841, -0.693], [3.921, 3.921, -0.693], [0.0, 3.921, -0.693], [-3.921, 5.881, 0.693], [-3.921, 9.802, 0.693], [0.0, 1.96, 0.693], [0.0, 5.881, 0.693], [-1.96, 1.96, 2.079], [-1.96, 5.881, 2.079], [-5.881, 5.881, 2.079], [1.96, 1.96, 2.079], [-1.96, 3.921, 3.465], [-1.96, 7.841, 3.465], [-5.881, 7.841, 3.465], [1.96, 3.921, 3.465], [3.921, 3.921, 4.852], [0.0, 3.921, 4.852], [0.0, 7.841, 4.852], [-3.921, 7.841, 4.852], [-0.056, 1.915, 6.215], [0.022, 5.917, 6.283], [-3.867, 5.846, 6.261], [-3.886, 9.848, 6.215], [-5.892, 9.791, 7.488], [-5.853, 5.888, 7.653], [1.981, 5.954, 7.72], [-1.926, 5.716, 7.773], [-2.914, 7.818, 8.691], [1.395, 3.811, 8.811], [-5.489, 7.994, 9.006], [0.024, 7.62, 9.307], [-1.294, 3.874, 9.473], [-5.445, 5.733, 10.458], [-1.734, 6.302, 10.79], [1.307, 5.585, 10.802], [0.095, 2.034, 10.857], [-4.675, 11.012, 10.827], [-3.481, 8.196, 11.117], [-3.537, 4.183, 11.701], [-5.973, 8.266, 11.692], [-0.931, 3.912, 12.339], [-4.344, 6.546, 12.888], [-3.491, 9.846, 13.234], [-0.608, 1.02, 13.306], [0.658, 6.033, 13.457], [1.509, 2.958, 13.366], [-1.638, 7.734, 13.52], [-2.749, 5.06, 14.243], [-5.879, 8.234, 14.64], [-1.054, 3.472, 15.249], [-4.147, 10.444, 15.806], [-5.282, 5.625, 15.857], [-3.325, 7.627, 15.91], [1.699, 4.665, 15.834], [-0.422, 6.615, 15.95], [0.476, 1.977, 16.527], [-2.7, 5.001, 17.135], [-5.749, 8.088, 17.638], [-1.049, 7.275, 18.299], [-2.034, 2.415, 18.311], [-0.062, 4.409, 18.289], [-3.04, 9.326, 18.373], [2.808, 3.527, 18.32], [-4.233, 6.63, 18.941], [0.587, 1.82, 19.52]]}}, {"contact_face": "(100)", "contact_strains_percent": [4.5, 4.5], "area_angstrom2": 61.5, "formula": "Ge32In12Nb39Si32", "electron_barrier_eV": 0.34, "hole_barrier_eV": 0.7, "interface_energy_J_per_m2": 0.48, "rough_electron_barriers_at_the_semiconductors_upper_and_lower_faces_from_the_field_in_its_middle_eV": [0.5, 0.18], "depth_of_the_deepest_atom_whose_bonding_differs_from_the_bulks_angstrom": 4.1, "k_mesh": [4, 4, 1], "largest_force_eV_per_angstrom": 0.03, "relaxation_settled": true, "thickest_mixed_layer_angstrom": 0.4, "contact_atoms": 51, "contact_atoms_over_3.6_angstrom_from_the_semiconductors": 32, "structure_from_the_learned_potential": {"lattice_angstrom": [[7.841, 0.0, 0.0], [0.0, 7.841, 0.0], [3.165, -3.643, 38.12]], "species": ["Nb", "Nb", "Nb", "Nb", "Nb", "Nb", "In", "In", "Ge", "Ge", "Nb", "Nb", "Ge", "Ge", "Si", "Si", "Si", "Si", "Ge", "Ge", "Ge", "Ge", "Si", "Si", "Si", "Si", "Ge", "Ge", "Ge", "Ge", "Si", "Si", "Si", "Si", "Ge", "Ge", "Ge", "Ge", "Si", "Si", "Si", "Si", "Ge", "Ge", "Ge", "Ge", "Si", "Si", "Si", "Si", "Ge", "Ge", "Ge", "Ge", "Si", "Si", "Si", "Si", "Ge", "Ge", "Ge", "Ge", "Si", "Si", "Si", "Si", "Ge", "Ge", "Ge", "Ge", "Nb", "Si", "Si", "Si", "Si", "Nb", "Nb", "Nb", "In", "Nb", "Nb", "Nb", "In", "Nb", "Nb", "In", "In", "Nb", "Nb", "Nb", "Nb", "Nb", "Nb", "Nb", "Nb", "Nb", "Nb", "In", "In", "Nb", "Nb", "In", "In", "Nb", "Nb", "Nb", "Nb", "Nb", "Nb", "Nb", "Nb", "Nb", "Nb", "In", "In"], "cartesian_positions_angstrom": [[7.137, 2.756, -13.473], [3.216, 6.677, -13.472], [6.223, 5.737, -12.604], [2.302, 1.815, -12.607], [4.192, 3.796, -12.54], [0.273, 7.716, -12.542], [5.178, 0.748, -12.404], [1.256, 4.669, -12.405], [3.973, 5.838, -10.828], [0.053, 1.917, -10.829], [6.099, 3.915, -10.616], [2.178, 7.837, -10.617], [3.872, 2.248, -10.35], [7.794, 6.169, -10.35], [5.924, 1.902, -9.064], [2.003, 5.823, -9.064], [1.832, 2.001, -9.028], [5.754, 5.922, -9.029], [5.9, 3.899, -7.63], [1.979, 7.82, -7.629], [1.946, 3.922, -7.622], [5.867, 7.842, -7.622], [3.929, 3.912, -6.259], [3.913, 0.012, -6.232], [-0.007, 3.933, -6.232], [0.008, -0.009, -6.258], [3.921, 5.881, -4.852], [3.921, 1.96, -4.852], [0.0, 5.881, -4.852], [0.0, 1.96, -4.852], [5.881, 1.96, -3.465], [5.881, 5.881, -3.465], [1.96, 1.96, -3.465], [1.96, 5.881, -3.465], [5.881, 3.921, -2.079], [5.881, 0.0, -2.079], [1.96, 3.921, -2.079], [1.96, 0.0, -2.079], [0.0, 0.0, -0.693], [0.0, 3.921, -0.693], [3.921, 0.0, -0.693], [3.921, 3.921, -0.693], [0.0, 1.96, 0.693], [0.0, 5.881, 0.693], [3.921, 1.96, 0.693], [3.921, 5.881, 0.693], [1.96, 5.881, 2.079], [1.96, 1.96, 2.079], [5.881, 5.881, 2.079], [5.881, 1.96, 2.079], [1.96, 0.0, 3.465], [1.96, 3.921, 3.465], [5.881, 0.0, 3.465], [5.881, 3.921, 3.465], [3.921, 3.921, 4.852], [3.921, 0.0, 4.852], [7.841, 3.921, 4.852], [7.841, 0.0, 4.852], [4.015, 5.876, 6.202], [3.905, 1.968, 6.268], [7.788, 5.876, 6.271], [7.836, 1.964, 6.241], [2.026, 5.906, 7.48], [5.883, 2.021, 7.623], [1.926, 1.961, 7.687], [5.852, 5.871, 7.765], [5.82, 0.084, 9.012], [2.088, 4.094, 8.973], [2.059, 7.722, 8.987], [5.891, 3.899, 9.154], [1.61, 1.977, 10.474], [4.038, 0.559, 10.604], [3.812, 3.608, 10.656], [0.363, 4.489, 10.687], [7.424, 0.128, 10.874], [2.052, 6.752, 11.478], [6.481, 2.686, 11.49], [3.57, 2.0, 12.739], [4.578, 5.08, 12.745], [7.526, 5.97, 12.791], [5.52, 0.098, 12.84], [1.672, 3.95, 12.909], [0.689, 1.096, 13.096], [6.448, 2.995, 14.112], [2.536, 6.868, 14.134], [0.542, 4.963, 15.424], [4.458, 1.042, 15.408], [3.489, 3.974, 15.356], [7.344, 0.003, 15.469], [5.477, 5.971, 15.394], [1.602, 2.117, 15.558], [2.507, 6.909, 16.696], [6.439, 2.973, 16.681], [1.565, 3.919, 17.995], [5.486, -0.005, 17.978], [3.447, 2.042, 17.993], [7.358, 5.966, 17.994], [4.468, 4.938, 17.961], [0.537, 1.017, 18.016], [2.507, 6.901, 19.302], [6.419, 2.991, 19.307], [0.548, 4.938, 20.567], [4.47, 1.014, 20.563], [3.451, 3.926, 20.529], [7.365, -0.001, 20.548], [5.487, 5.96, 20.532], [1.573, 2.046, 20.552], [2.508, 6.902, 21.857], [6.43, 2.98, 21.852], [1.554, 3.932, 23.164], [5.473, 0.011, 23.163], [3.434, 2.043, 23.124], [7.355, 5.965, 23.125], [4.465, 4.936, 23.051], [0.543, 1.017, 23.059]]}, "structure_relaxed_in_r2scan": {"lattice_angstrom": [[7.841, 0.0, 0.0], [0.0, 7.841, 0.0], [3.177, -3.547, 38.055]], "species": ["Nb", "Nb", "Nb", "Nb", "Nb", "Nb", "In", "In", "Ge", "Ge", "Nb", "Nb", "Ge", "Ge", "Si", "Si", "Si", "Si", "Ge", "Ge", "Ge", "Ge", "Si", "Si", "Si", "Si", "Ge", "Ge", "Ge", "Ge", "Si", "Si", "Si", "Si", "Ge", "Ge", "Ge", "Ge", "Si", "Si", "Si", "Si", "Ge", "Ge", "Ge", "Ge", "Si", "Si", "Si", "Si", "Ge", "Ge", "Ge", "Ge", "Si", "Si", "Si", "Si", "Ge", "Ge", "Ge", "Ge", "Si", "Si", "Si", "Si", "Ge", "Ge", "Ge", "Ge", "Nb", "Si", "Si", "Si", "Si", "Nb", "Nb", "Nb", "In", "Nb", "Nb", "Nb", "In", "Nb", "Nb", "In", "In", "Nb", "Nb", "Nb", "Nb", "Nb", "Nb", "Nb", "Nb", "Nb", "Nb", "In", "In", "Nb", "Nb", "In", "In", "Nb", "Nb", "Nb", "Nb", "Nb", "Nb", "Nb", "Nb", "Nb", "Nb", "In", "In"], "cartesian_positions_angstrom": [[6.974, 2.774, -13.398], [3.049, 6.692, -13.382], [6.1, 5.754, -12.613], [2.181, 1.827, -12.616], [4.031, 3.82, -12.523], [0.113, 7.746, -12.527], [5.009, 0.756, -12.342], [1.084, 4.674, -12.342], [3.88, 5.779, -10.776], [-0.035, 1.863, -10.779], [6.099, 3.918, -10.701], [2.172, 7.842, -10.696], [3.809, 2.256, -10.35], [7.731, 6.178, -10.352], [5.863, 1.926, -9.059], [1.942, 5.842, -9.062], [1.794, 1.995, -9.007], [5.714, 5.919, -9.014], [5.892, 3.912, -7.635], [1.973, 7.828, -7.633], [1.941, 3.932, -7.622], [5.864, 7.854, -7.624], [3.923, 3.909, -6.256], [3.909, 0.011, -6.233], [-0.014, 3.932, -6.232], [0.003, -0.012, -6.256], [3.921, 5.881, -4.852], [3.921, 1.96, -4.852], [0.0, 5.881, -4.852], [0.0, 1.96, -4.852], [5.881, 1.96, -3.465], [5.881, 5.881, -3.465], [1.96, 1.96, -3.465], [1.96, 5.881, -3.465], [5.881, 3.921, -2.079], [5.881, 0.0, -2.079], [1.96, 3.921, -2.079], [1.96, 0.0, -2.079], [0.0, 0.0, -0.693], [0.0, 3.921, -0.693], [3.921, 0.0, -0.693], [3.921, 3.921, -0.693], [0.0, 1.96, 0.693], [0.0, 5.881, 0.693], [3.921, 1.96, 0.693], [3.921, 5.881, 0.693], [1.96, 5.881, 2.079], [1.96, 1.96, 2.079], [5.881, 5.881, 2.079], [5.881, 1.96, 2.079], [1.96, 0.0, 3.465], [1.96, 3.921, 3.465], [5.881, 0.0, 3.465], [5.881, 3.921, 3.465], [3.921, 3.921, 4.852], [3.921, 0.0, 4.852], [7.841, 3.921, 4.852], [7.841, 0.0, 4.852], [4.019, 5.879, 6.207], [3.915, 1.961, 6.27], [7.777, 5.88, 6.256], [7.832, 1.961, 6.247], [2.011, 5.908, 7.457], [5.884, 2.009, 7.642], [1.939, 1.923, 7.668], [5.864, 5.897, 7.765], [5.824, 0.087, 9.079], [2.066, 4.085, 8.963], [2.009, 7.697, 9.015], [5.905, 3.918, 9.166], [1.623, 1.992, 10.467], [4.05, 0.551, 10.685], [3.73, 3.782, 10.748], [0.388, 4.523, 10.704], [7.41, 0.198, 10.906], [2.088, 6.798, 11.497], [6.428, 2.761, 11.502], [3.592, 2.084, 12.756], [4.61, 5.14, 12.832], [7.527, 6.028, 12.798], [5.58, 0.139, 12.941], [1.692, 4.008, 12.932], [0.725, 1.174, 13.1], [6.421, 3.005, 14.14], [2.513, 6.868, 14.168], [0.487, 4.989, 15.429], [4.396, 1.083, 15.444], [3.398, 3.981, 15.311], [7.248, 0.011, 15.383], [5.44, 6.016, 15.518], [1.543, 2.131, 15.638], [2.456, 6.895, 16.75], [6.415, 2.984, 16.769], [1.469, 3.805, 17.979], [5.383, -0.139, 17.995], [3.289, 1.97, 18.036], [7.182, 5.878, 18.0], [4.321, 4.841, 17.972], [0.406, 0.916, 18.012], [2.471, 6.912, 19.284], [6.375, 2.973, 19.28], [0.552, 4.894, 20.566], [4.472, 0.965, 20.583], [3.426, 3.8, 20.557], [7.339, -0.113, 20.57], [5.496, 5.908, 20.478], [1.578, 1.993, 20.502], [2.368, 6.979, 21.868], [6.297, 3.064, 21.85], [1.46, 3.998, 23.226], [5.382, 0.08, 23.23], [3.331, 2.138, 23.062], [7.257, 6.055, 23.06], [4.357, 5.026, 23.0], [0.427, 1.111, 23.01]]}}], "notes_on_the_results": {"notes": ["at hole barriers under 0.13 eV the Fermi level is inside r²SCAN's own valence band, whose holes may hold the barrier up", "in 1 of its 2 cells the two crystals have mixed, so the interface isn't abrupt: the barrier there is that of the mixed layer found, and not of the contact's own crystal and face, and the interface energy includes the heat of that reaction, as far as this thin cell and short search let it go"]}, "run_times": ["structure search with the learned potential PET-MAD, 2 runs (112 to 115 atoms): 592 to 786 s each on 16 vCPUs (AMD EPYC).", "r²SCAN relaxation in our DFT code, 2 runs (112 to 115 atoms): 185 to 197 s each on 16 vCPUs (AMD EPYC).", "r²SCAN single point in our DFT code (112 atoms): 307 s on 16 vCPUs (AMD EPYC).", "r²SCAN single point in our DFT code (115 atoms): 109 s on 16 vCPUs (Intel Xeon)."]}